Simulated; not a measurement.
{"series": "Exchange of hydroxide, oxide or water for Cl⁻, and a proton, to give Ge(IV) with n × chloride, at a net charge of 0", "what_changes": "the number of ligands, n", "about": "These values are gathered from the members' own records, and the series may have further members that aren't given here. A pair of members is compared in the methods that have both. The methods disagree on it if two put it in opposite orders, each by more than any stated margin, and it's otherwise too close to tell if one is within that margin. Signs are counted likewise. A percentage is null where the mean size is within the margin. Agreement between methods doesn't show that they're right.", "quantities": [{"quantity": "log₁₀ K of exchange, with 12 outer waters", "methods_and_checks": ["Single points in def2-TZVPD and SMD water, with any CCSD(T) in a local approximation (DLPNO) and near its basis limit, on B3LYP-D4's structures and vibrations of the lowest forms that a learned potential proposed, at 25 °C. Any CCSD(T) has ωB97M-V's outer waters. All methods share their arrangements, which scatter by about 6 kJ/mol a solute, so small differences between members may be chance. We found too few measured constants of this sort to check it. As a rough guide, this is the check of our binding constants. Against 553 binding constants that were measured, or follow from measured constants, ωB97M-V's values with 12 outer waters were 2.5 powers of ten off on average (50% of their mean size), with a mean error of +1.8."], "members": [{"member": "n = 1", "note": "[Ge(OH)₄] + Cl⁻ + H⁺ ⇌ [GeCl(OH)₃] + H₂O.", "ωB97M-V": -2.9, "PBE0-D3(BJ)": -3.2, "r²SCAN-D4": -4.1, "CCSD(T)": -1.7}, {"member": "n = 2", "note": "[GeCl(OH)₃] + Cl⁻ + H⁺ ⇌ [GeCl₂(OH)₂(H₂O)].", "ωB97M-V": -3.2, "PBE0-D3(BJ)": -5.3, "r²SCAN-D4": -4.5, "CCSD(T)": -3.8}, {"member": "n = 3", "note": "[GeCl₂(OH)₂(H₂O)] + Cl⁻ + H⁺ ⇌ [GeCl₃(OH)] + 2 H₂O. Its record lists a doubt.", "ωB97M-V": -7.6, "PBE0-D3(BJ)": -7.0, "r²SCAN-D4": -9.8, "CCSD(T)": -4.4}, {"member": "n = 4", "note": "[GeCl₃(OH)] + Cl⁻ + H⁺ ⇌ [GeCl₄(H₂O)]. Its record lists a doubt.", "ωB97M-V": -5.7, "PBE0-D3(BJ)": -6.8, "r²SCAN-D4": -6.7}], "agreement": {"margin": 0.5, "all methods": {"on_each_member's_sign": {"agree": 4, "disagree": 0}, "on_each_pair's_order": {"agree": 4, "disagree": 0, "too_close_to_tell": 2}}, "PBE0-D3(BJ) against ωB97M-V": {"on_each_member's_sign": {"agree": 4, "disagree": 0}, "on_each_pair's_order": {"agree": 4, "disagree": 0, "too_close_to_tell": 2}, "mean_difference": -0.725, "mean_absolute_difference_as_percent_of_the_mean_size": 21.1, "mean_absolute_difference_in_changes_between_members_as_percent_of_their_mean_size": 53.6}, "r²SCAN-D4 against ωB97M-V": {"on_each_member's_sign": {"agree": 4, "disagree": 0}, "on_each_pair's_order": {"agree": 5, "disagree": 0, "too_close_to_tell": 1}, "mean_difference": -1.43, "mean_absolute_difference_as_percent_of_the_mean_size": 29.4, "mean_absolute_difference_in_changes_between_members_as_percent_of_their_mean_size": 22.3}, "CCSD(T) against ωB97M-V": {"on_each_member's_sign": {"agree": 3, "disagree": 0}, "on_each_pair's_order": {"agree": 2, "disagree": 0, "too_close_to_tell": 1}, "mean_difference": 1.27, "mean_absolute_difference_as_percent_of_the_mean_size": 36.5, "mean_absolute_difference_in_changes_between_members_as_percent_of_their_mean_size": 80.9}}}, {"quantity": "log₁₀ K of exchange, with no outer waters", "methods_and_checks": ["Single points in def2-TZVPD and SMD water, with any CCSD(T) in a local approximation (DLPNO) and near its basis limit, on B3LYP-D4's structures and vibrations of the lowest forms that a learned potential proposed, at 25 °C. Each species' form was chosen by ωB97M-V, allowing for outer waters, and so needn't be its lowest without them, or in another method. We found too few measured constants of this sort to check it. As a rough guide, this is the check of our binding constants. Against 553 binding constants that were measured, or follow from measured constants, ωB97M-V's values with no outer waters were 9.3 powers of ten off on average (185% of their mean size), with a mean error of +9.3."], "members": [{"member": "n = 1", "note": "[Ge(OH)₄] + Cl⁻ + H⁺ ⇌ [GeCl(OH)₃] + H₂O.", "ωB97M-V": 2.9, "PBE0-D3(BJ)": 6.2, "r²SCAN-D4": 4.9, "LC-ωPBE-D3(BJ)": 6.1, "CCSD(T)": 5.8}, {"member": "n = 2", "note": "[GeCl(OH)₃] + Cl⁻ + H⁺ ⇌ [GeCl₂(OH)₂(H₂O)].", "ωB97M-V": -1.3, "PBE0-D3(BJ)": 1.6, "r²SCAN-D4": 1.5, "LC-ωPBE-D3(BJ)": 0.8, "CCSD(T)": -0.2}, {"member": "n = 3", "note": "[GeCl₂(OH)₂(H₂O)] + Cl⁻ + H⁺ ⇌ [GeCl₃(OH)] + 2 H₂O. Its record lists a doubt.", "ωB97M-V": 4.1, "PBE0-D3(BJ)": 8.1, "r²SCAN-D4": 5.4, "LC-ωPBE-D3(BJ)": 8.4, "CCSD(T)": 8.9}, {"member": "n = 4", "note": "[GeCl₃(OH)] + Cl⁻ + H⁺ ⇌ [GeCl₄] + H₂O. Its record lists a doubt.", "ωB97M-V": 0.0, "PBE0-D3(BJ)": 3.5, "r²SCAN-D4": 1.8, "LC-ωPBE-D3(BJ)": 3.3, "CCSD(T)": 3.1}], "agreement": {"margin": 0.5, "all methods": {"on_each_member's_sign": {"agree": 2, "disagree": 1, "too_close_to_tell": 1}, "on_each_pair's_order": {"agree": 4, "disagree": 0, "too_close_to_tell": 2}}, "PBE0-D3(BJ) against ωB97M-V": {"on_each_member's_sign": {"agree": 2, "disagree": 1, "too_close_to_tell": 1}, "on_each_pair's_order": {"agree": 6, "disagree": 0}, "mean_difference": 3.43, "mean_absolute_difference_as_percent_of_the_mean_size": 165.1, "mean_absolute_difference_in_changes_between_members_as_percent_of_their_mean_size": 18.3}, "r²SCAN-D4 against ωB97M-V": {"on_each_member's_sign": {"agree": 2, "disagree": 1, "too_close_to_tell": 1}, "on_each_pair's_order": {"agree": 4, "disagree": 0, "too_close_to_tell": 2}, "mean_difference": 1.98, "mean_absolute_difference_as_percent_of_the_mean_size": 95.2, "mean_absolute_difference_in_changes_between_members_as_percent_of_their_mean_size": 24.6}, "LC-ωPBE-D3(BJ) against ωB97M-V": {"on_each_member's_sign": {"agree": 2, "disagree": 1, "too_close_to_tell": 1}, "on_each_pair's_order": {"agree": 6, "disagree": 0}, "mean_difference": 3.23, "mean_absolute_difference_as_percent_of_the_mean_size": 155.4, "mean_absolute_difference_in_changes_between_members_as_percent_of_their_mean_size": 35.1}, "CCSD(T) against ωB97M-V": {"on_each_member's_sign": {"agree": 2, "disagree": 0, "too_close_to_tell": 2}, "on_each_pair's_order": {"agree": 6, "disagree": 0}, "mean_difference": 2.98, "mean_absolute_difference_as_percent_of_the_mean_size": 143.4, "mean_absolute_difference_in_changes_between_members_as_percent_of_their_mean_size": 59.2}}}, {"quantity": "the product's shortest bond from the centre to that ligand, in Å", "methods_and_checks": ["B3LYP-D4 in C-PCM water, with no outer waters. Each species' form was chosen by ωB97M-V, allowing for outer waters, and so needn't be its lowest without them, or in another method."], "members": [{"member": "n = 1", "note": "In [GeCl(OH)₃].", "B3LYP-D4": 2.153}, {"member": "n = 2", "note": "In [GeCl₂(OH)₂(H₂O)].", "B3LYP-D4": 2.181}, {"member": "n = 3", "note": "In [GeCl₃(OH)].", "B3LYP-D4": 2.142}, {"member": "n = 4", "note": "In [GeCl₄].", "B3LYP-D4": 2.143}]}]}